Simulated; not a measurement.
{"formula": "NaMgFeF6", "space_group": "P321", "property": "Bader charges", "method": {"name": "r²SCAN+U (U = 2.5 eV on Fe), with Bader's analysis of the density", "program": "our DFT code", "known_error": "In our tests on over 100 crystals, our DFT code's and VASP's mean charges of an element differed by 0.01 e in the median, and by about 0.3 e at most, in perchlorates, where our DFT code's match a calculation with all the electrons."}, "notes": ["A Bader charge is not an oxidation state: in a salt it's usually smaller, and in an alloy it also counts how the atoms share the space.", "Our own script averages the atoms' charges, and gives any maximum of the density on a bond between two like atoms of a non-metal or metalloid to those atoms.", "The remaining notes are on the crystal's structure and ground state.", "In our tests on five chlorides and bromides, the gap in r²SCAN with a U was up to 1.5 eV too narrow. We have tested no fluoride, whose gap may be several eV too narrow.", "r²SCAN+U can choose the wrong magnetic order, or give one to a crystal that really has none."], "caution": "The crystal's structure or ground state is in some doubt; see the notes after the results.", "structure": {"cell": {"a": 8.838, "c": 4.859}, "sites": [["Na", "3e", 0.3662, 0, 0], ["Mg", "3f", 0.6962, 0, 0.5], ["Fe", "1a", 0, 0, 0], ["Fe", "2d", "1/3", "2/3", 0.5001], ["F", "6g", 0.0981, 0.8925, 0.7656], ["F", "6g", 0.1237, 0.5934, 0.716], ["F", "6g", 0.2208, 0.7704, 0.2877]], "relaxed_in": "r²SCAN+U (U = 2.5 eV on Fe)", "starting_structure": "a guess, made by putting other elements into another crystal's structure, and relaxing or resizing it with learned potentials"}, "values": {"mean_charges_e": {"Na": 0.91, "Mg": 1.8, "Fe": 2.14, "F": -0.81}, "mean_basin_volumes_Å3": {"Na": 8.0, "Mg": 4.6, "Fe": 7.2, "F": 15.0}}, "ground_state": {"method": "r²SCAN+U", "program": "our DFT code", "energy_above_hull_meV_per_atom": 5, "magnetic_order": "ferromagnetic", "kind_of_order_is_decided_in_this_method": false}, "notes_on_the_results": {"notes": ["The remaining notes are on the crystal's structure and ground state.", "The magnetic order is undecided, since the lowest states are too close to rank with confidence."]}, "run_times": {"this_property": ["Our DFT code, r²SCAN+U single point with Bader charges (27 atoms, 144 k-points, spin-polarised): 97 s on 16 vCPUs (Intel Xeon)."]}}